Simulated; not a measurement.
{"formula": "Ba4O3", "space_group": "P-43m", "property": "point defect", "of": {"defect": "S on O's site"}, "method": {"name": "HSE06 supercell at one k-point, with the atoms held where r²SCAN+rVV10 left them after a search in PBEsol, and corrected for its size", "program": "VASP 6.6.1, with our DFT code for the band gap and the permittivities, and pydefect 0.10.1 for the correction"}, "notes": ["Charges from +2 to −2 were calculated, in a supercell of 56 atoms whose images lie 12.1 Å apart. There, at one mean-value k-point, away from Γ, VASP relaxed 15 defect structures with PBEsol, and then, with r²SCAN+rVV10, the best at each charge that the defect held. A relaxation stops, often at its first step in the second functional, once it is predicted to gain under 4 meV more in the first or 8 meV in the second, and that gain is counted. One that runs out of steps may have up to 50 meV left. The size correction (after Kumagai and Oba) uses a static permittivity of 18.0, from our DFT code's perturbation theory with r²SCAN. That functional gives this crystal a direct gap of only 0.55 eV, so the permittivity is a rough one, from a coarse k-mesh that avoids the points of high symmetry.", "An electron that might trap itself beside it wasn't sought. Only the nearest neighbours are listed, so longer bonds may be left out."], "caution": "The crystal's structure or ground state is in some doubt; see the notes after the results.", "values": {"host_band_gap_eV": 0.45, "stable_charges": [0], "transition_levels": []}, "structure": {"cell": {"a": 6.029}, "sites": [["Ba", "4e", 0.2673, 0.2673, 0.2673], ["O", "3c", 0, 0.5, 0.5]], "relaxed_in": "r²SCAN+rVV10", "starting_structure": "a calculated one from the Alexandria database"}, "ground_state": {"method": "r²SCAN+rVV10", "program": "our DFT code", "energy_above_hull_meV_per_atom": 123, "magnetic_order": "none"}, "notes_on_the_results": {"notes": ["VASP then ran HSE06 on two of the defect's structures and on the perfect cell, with the atoms held. Those are the states that were stable in r²SCAN or might become so, and the hybrid hasn't tested any other charge. The valence-band top is the perfect cell's highest level, moved by r²SCAN's step from its k-point to the true top, and the gap of 0.5 eV is HSE06's by our DFT code.", "The defect is neutral at every Fermi level, with no level found in the gap. No positive state was found to be stable in the gap. No negative state was found to be stable in the gap (though the crossing (0/−1) lies only 0.27 eV inside the conduction band).", "Counting from the valence-band top, the study from r²SCAN+rVV10's energies, in the same gap, has no level in the gap.", "At a charge of 0, it has 4 Ba at 2.95 Å, where O had 4 Ba at 2.56 Å.", "The remaining notes are on the crystal's structure and ground state.", "Another structure of this formula, one from Alexandria in space group R-3m, lies 79 meV per atom below the crystal.", "In r²SCAN+rVV10, a gap as narrow as this crystal's is often half the real one, or less."], "on_the_method": {"known_error": "This sort of defect wasn't checked systematically, but donors' levels deeper than 0.1 eV were 0.3 eV from measured ones on average, and anion vacancies' 0.5 eV."}}, "run_times": {"this_property": ["Our DFT code, r²SCAN single point, 2 runs (7 atoms): 7 s (54 k-points) and 9 s (256 k-points) on 4 vCPUs (AMD EPYC).", "Our DFT code, r²SCAN single point with band energies, 3 runs (7 atoms, 5×5×5 k-mesh): from 8 s (bands at 10 k-points) to 16 s (bands at 28 k-points) on 4 vCPUs (AMD EPYC), summing to 38 s.", "Our DFT code, HSE06 single point with band energies (7 atoms, 5×5×5 k-mesh, bands at 3 k-points): 62 s on 16 vCPUs (Intel Xeon).", "Our DFT code, r²SCAN single point with band energies (7 atoms, 5×5×5 k-mesh, bands at 4 k-points): 5 s on 4 vCPUs (Intel Xeon).", "Our DFT code, r²SCAN DFPT permittivity and Born charges with their ground state (7 atoms, 54 k-points): 60 s on 4 vCPUs (Intel Xeon).", "Our DFT code, r²SCAN DFPT Γ-point phonons with their ground state (7 atoms, 54 k-points): 5.2 min on 4 vCPUs (Intel Xeon).", "pydefect, finite-size charge corrections, 15 runs: 2 to 3 s each on 4 vCPUs, summing to 39 s.", "Its runs, timed or not, include those on the perfect crystal, and the semilocal search for the defect's structures."]}}